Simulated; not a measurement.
{"formula": "RbAuTe2", "space_group": "P4/mbm", "property": "effective masses", "method": {"name": "r²SCAN+rVV10 without spin–orbit coupling or phonons, as the bare bands' conductivity masses, averaged over each edge's carriers at 300 K", "program": "The DFT code and BoltzTraP2 26.3.1", "known_error": "In our tests against HSE06 with spin–orbit coupling, r²SCAN's mean masses were 8% off for the electrons of 12 semiconductors and 13% off for the holes of nine, which were mostly too light."}, "notes": ["A carrier's mass is the harmonic mean over directions.", "The distance to the next band is the least at one k-point, among the states within 0.1 eV of the edge.", "Spin–orbit coupling on its heavy atoms can change the masses markedly.", "Coordinates of k are in the reciprocal axes of the conventional cell.", "The remaining notes are on the crystal's structure and ground state.", "Without spin–orbit coupling, a narrow gap in r²SCAN+rVV10 of a compound of Sb, Te, Hg or Tl can be too wide as well as too narrow.", "With spin–orbit coupling a gap in r²SCAN+rVV10 is usually too narrow, so it needn't be nearer the real one than the gap without."], "structure": {"cell": {"a": 8.331, "c": 4.004}, "sites": [["Rb", "2a", 0, 0, 0], ["Au", "2d", 0, 0.5, 0], ["Te", "4h", 0.1499, 0.6499, 0.5]], "relaxed_in": "r²SCAN+rVV10", "starting_structure": "a calculated one from the Alexandria database"}, "values": {"electron_mass_mₑ": 0.6, "electron_masses_by_direction_mₑ": {"in the ab plane": 2.7, "along c": 0.24}, "electron_density_of_states_mass_mₑ": 4.4, "effective_density_of_conduction_states_at_300_K_per_cm3": 2.3e+20, "conduction_bottom_at": "near k = (0.47, 0.47, 0.21)", "distance_to_the_next_conduction_band_eV": 0.0, "hole_mass_mₑ": 1.5, "hole_masses_by_direction_mₑ": {"in the ab plane": 1.0, "along c": 28}, "hole_density_of_states_mass_mₑ": 4.2, "effective_density_of_valence_states_at_300_K_per_cm3": 2.2e+20, "valence_top_at": "Γ", "distance_to_the_next_valence_band_eV": 0.04}, "ground_state": {"method": "r²SCAN+rVV10", "program": "dft", "energy_above_hull_meV_per_atom": 0, "magnetic_order": "none"}, "run_times": {"this_property": ["r²SCAN+rVV10 single point with band energies, 2 runs (8 atoms, 80 k-points): 14 s (bands at 2 k-points) and 25 s (bands at 30 k-points) on 4 vCPUs (Intel Xeon).", "r²SCAN+rVV10 single point with band energies, 5 runs (8 atoms, 80 k-points): from 12 s (bands at 165 k-points) to 18 s (bands at 320 k-points) on 16 vCPUs (Intel Xeon), summing to 69 s.", "BoltzTraP2, band interpolation and Boltzmann transport (8 atoms, 6 bands, 652 irreducible k-points): 11 s on 4 vCPUs (AMD EPYC).", "Together these used 22 vCPU-minutes."]}}